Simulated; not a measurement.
{"step": "AlFI2* → AlI2* + F*", "face": "CoAl(110)", "about": "Part of a network of reactions for the thermal atomic layer deposition of CoAl on itself. The slab was cut from the crystal at rev-vdW-DF2's lattice (a = 2.839 Å), and is 6.2 Å thick, with its lowest 50% of atoms held and Al and Co outermost. It's the face that NiAl and RhAl have lowest in rev-vdW-DF2, and its surface energy is 5% above that of CoAl's own lowest, (210), at the middle of the film's range of chemical potentials. In rev-vdW-DF2's tests of this slab with Cl, CO and an adatom, a finer k-mesh than the energies' moved an energy of adsorption by up to 0.02 eV (0.8%), a wider cell (where the site was the same) by 0.006 eV (0.3%), and more held layers by 0.04 eV (1.9%), where the percentages are of those energies' mean size. The clean slab has no moment in rev-vdW-DF2, but r²SCAN+rVV10 has a magnetic state that is 41 meV an atom lower, which isn't used.", "method": "Plane-wave PAW DFT in our DFT code. rev-vdW-DF2 made the structures and vibrations, from starts that learned potentials proposed, and r²SCAN+rVV10, optB88-vdW and RPBE are single points on those structures. optB88-vdW is close kin to rev-vdW-DF2, so their agreement shows little, and RPBE has no dispersion, so it binds large fragments too weakly. A star marks what is adsorbed. Each fragment is alone in its cell on a clean face, where a film that grows is crowded and rough. Energies are electronic, with no zero-point energy unless they say so. The slab is Al32Co32, with its lowest 32 atoms held, in a cell of 0.91 nm² by 22.5 Å, with a dipole correction. Its k-mesh is 2×2 shifted for structures and 3×3 shifted for energies, which are extrapolated from a Gaussian smearing of 0.2 eV. Each energy had a search for lower electronic states. rev-vdW-DF2's also tested for a magnet, and the other methods have spin only where it found one. Wavenumbers are with the slab held still, so by the reduced mass the stretch of a bond to one of its atoms is too low, by up to about half where that atom is much the lighter. Reactants and products are each at their lowest found, and apart, from runs that aren't among those timed here. Free molecules and solids were relaxed in rev-vdW-DF2 too, in cells and meshes of their own, and each method has one cutoff for them and the slab. Atoms count as bonded within 1.22 times the sum of their covalent radii plus 0.1 Å, and hollows of different stacking aren't told apart.", "search": "The learned potential PET-MAD began 18 scans and 40 guesses with the bonds half made, and refined the lowest, which it also tried at 24 other places. Another learned potential climbed from 32 copies of the lowest tops. DFT tried 1 of the lowest paths, and a lower one may exist. Moves between sites and conformers are taken to be faster than the step. One calculator jumped between all these structures, which is the likely cause of any warning on its trajectory's energy.", "known_errors": ["Against 15 barriers of small molecules on Ru, Rh, Ir and NiAl, derived from measurements (three are those of functionals that match molecular beams, one of them RPBE), the mean absolute error was 0.41 eV (46% of the mean size) in rev-vdW-DF2, 0.50 (55%) in r²SCAN+rVV10, 0.35 (39%) in optB88-vdW and 0.16 (18%) in RPBE. On average rev-vdW-DF2 put the 7 from the gas 0.56 eV (77%) too low, the 5 splittings on the surface 0.29 eV (31%) too low and the 3 recombinations 0.28 eV (22%) too high. In rev-vdW-DF2, 29 differences between them of over 0.2 eV (0.87 on average) were 58% off, and 86% had the right sign. So rev-vdW-DF2 missed our pass mark (0.2 eV and 25%, with differences under 50% off and 85% right in sign). RPBE met it. Trends between faces are barely tested. No measured case had a halogen, a precursor or a large ligand, or was on Mo or a silicide.", "In all 26 whole reactions that were checked against tabulated enthalpies (of metal halides, carbonyls and RuO₄), all four methods put the way from the gaseous precursor to the film too far uphill, by a mean 1.6 to 1.9 eV a molecule (47% to 57% of the mean size). Their spread doesn't show this error, and how it's shared among the steps is unknown.", "A random 162 steps were searched again on PET-MAD alone, about three times as hard and from another seed. In rev-vdW-DF2 its top was over 0.1 eV lower (about 14% of a typical barrier) in 24, and that much higher in 11. Only 10 of the lower ones were converged saddles that lead to the products, and those were at most 0.5 eV lower.", "As a test of the program alone, VASP made r²SCAN+rVV10 single points on the same structures for 1099 steps of smaller fragments without spin. Its barriers differed from our DFT code's by a mean 0.004 eV (0.6% of their mean size), and by at most 0.03."], "outcome": "The top is a saddle that was converged on DFT's forces, with a negative curvature along its mode. DFT relaxations from its two sides gave the structures before and after it. Those could stop at 0.05 eV/Å, so either may be a shelf and no true minimum.", "top_above_the_reactants_eV": {"rev-vdW-DF2": 1.81, "r²SCAN+rVV10": 2.03, "optB88-vdW": 1.76, "RPBE": 1.88, "range": "0.27 eV, 14% of their mean size (0.27 eV without RPBE)"}, "top_above_the_free_molecule_eV": {"rev-vdW-DF2": -1.7, "r²SCAN+rVV10": -1.85, "optB88-vdW": -1.55, "RPBE": -0.29, "range": "1.56 eV, 116% of their mean size (0.30 eV without RPBE)", "signs": "agree"}, "reaction_energy_eV": {"rev-vdW-DF2": 1.09, "r²SCAN+rVV10": 1.07, "optB88-vdW": 0.98, "RPBE": 0.91, "range": "0.18 eV, 18% of their mean size (0.11 eV without RPBE)", "signs": "agree"}, "rates": {"about": "By transition-state theory, at kT/h over the highest in free energy of the top and the two sides, with no tunnelling, diffusion or count of equivalent paths. Where two fragments meet, a constant is per site, and is to be multiplied by both coverages. The adsorbate's atoms vibrate harmonically on a rigid slab, with imaginary modes and those under 50 cm⁻¹ raised to that, which understates the entropy of what is loosely bound.", "°C": [200, 300, 400], "forward": {"rev-vdW-DF2_zero_point_change_to_the_top_eV": -0.04, "rev-vdW-DF2_prefactor_over_the_top_at_300_°C_per_s": "1.0e+13", "log10_rate_constant_per_s": {"rev-vdW-DF2": [-5.9, -2.5, -0.2], "r²SCAN+rVV10": [-8.3, -4.5, -1.9], "optB88-vdW": [-5.3, -2.1, 0.2], "RPBE": [-6.7, -3.2, -0.7], "range": [3.0, 2.4, 2.1], "range_without_RPBE": [3.0, 2.4, 2.1]}}, "backward": {"rev-vdW-DF2_zero_point_change_to_the_top_eV": -0.03, "rev-vdW-DF2_prefactor_over_the_top_at_300_°C_per_s": "1.1e+13", "log10_rate_constant_per_s": {"rev-vdW-DF2": [5.7, 7.0, 7.9], "r²SCAN+rVV10": [3.1, 4.8, 6.1], "optB88-vdW": [5.1, 6.5, 7.5], "RPBE": [2.9, 4.7, 6.0], "range": [2.8, 2.3, 1.9], "range_without_RPBE": [2.6, 2.2, 1.8]}}, "from_the_gas": {"about": "Of an ideal gas that is trapped at every collision, and then either leaves or takes this step, on 15 sites a nm².", "collisions_per_site_and_s_at_10_Pa": [4700.0, 4200.0, 3900.0], "log10_chance_per_collision": {"rev-vdW-DF2": [0.0, 0.0, 0.0], "r²SCAN+rVV10": [0.0, 0.0, 0.0], "optB88-vdW": [0.0, 0.0, 0.0], "RPBE": [-1.7, -2.1, -2.3], "range": [1.7, 2.1, 2.3], "range_without_RPBE": [0.0, 0.0, 0.0]}}}, "in_rev-vdW-DF2": {"apart": {"AlFI2*": "Al to 2 Al and 2 Co; I to 2 Al and 2 Co (×2)", "AlI2*": "Al to 2 Al and 2 Co; I to 2 Al and 2 Co", "F*": "F to 1 Al and 1 Co"}, "along_the_path": {"before": {"eV_against_the_top_on_the_structures_mesh": -1.79, "parting_Al1–F2_Å": 1.66, "bonded": "Al to 2 Al and 2 Co; I to 2 Al and 2 Co (×2)"}, "top": {"eV_against_the_top_on_the_structures_mesh": 0.0, "parting_Al1–F2_Å": 2.91, "bonded": "Al to 2 Al and 2 Co; F to 1 Al; I to 2 Al and 2 Co (×2)"}, "after": {"eV_against_the_top_on_the_structures_mesh": -0.01, "parting_Al1–F2_Å": 3.18, "bonded": "Al to 2 Al and 2 Co; F to 1 Al and 1 Co; I to 2 Al and 2 Co (×2)"}}, "at_the_top": {"bonds_to_the_slab_Å": {"Al1–Co(s)": [2.41, 2.41], "Al1–Al(s)": [2.74, 2.86], "F2–Al(s)": [1.78], "I3–Co(s)": [2.57, 2.83], "I3–Al(s)": [3.05, 3.14], "I4–Co(s)": [2.59, 2.84], "I4–Al(s)": [2.98, 3.24]}, "own_bonds_Å": {"Al1–I3": 3.23, "Al1–I4": 3.1}, "bader_charge_e": -0.79, "bader_charges_e": {"Al1": 0.84, "F2": -0.88, "I3": -0.37, "I4": -0.38}, "work_function_eV": {"clean": 5.0, "with_it": 4.62}, "d_band_centre_of_the_bonded_atoms_when_clean_eV": -0.72, "moment_of_the_cell_μB": 0.9, "largest_move_of_a_slab_atom_Å": 0.16, "wavenumbers_cm-1": "99i 24 27 40 52 101 105 107 132 173 204 445", "structure_Å": "Al1 0.00 0.00 1.86; F2 2.59 -1.30 1.57; I3 -1.68 -2.73 2.20; I4 2.06 2.30 2.18; Al(s) -1.62 1.09 -0.07; Al(s) 1.74 -1.32 0.01; Co(s) 0.90 1.07 -0.10; Co(s) -0.74 -1.28 -0.05; Al(s) 0.14 -3.66 -0.07; Al(s) -3.26 -1.21 -0.06; Co(s) -2.35 -3.53 -0.16; Al(s) 0.00 3.38 -0.06; Al(s) 3.45 1.02 -0.12; Co(s) 2.48 3.31 -0.16"}}, "notes": ["No barrier was sought between the gas and its adsorbed state."], "doubts": ["Some of these results are doubtful; see the notes after them."], "notes_on_the_results": {"doubts": ["AlI2* is 0.52 eV higher in rev-vdW-DF2 in the lowest pose found with no bond past the usual limit.", "The top has a moment, but r²SCAN+rVV10 would make the whole slab a magnet. So that method ran without spin, and its energy includes rev-vdW-DF2's change with spin, of -0.03 eV."]}, "run_times": ["a search for a fragment's poses with the learned potential PET-MAD (68 atoms): 555 s on 16 vCPUs (Intel Xeon).", "a search for a step's saddles with the learned potential PET-MAD (68 atoms): 674 s on 16 vCPUs (Intel Xeon).", "rev-vdW-DF2 search for a saddle and its ends in our DFT code, with the learned potential PET-MAD choosing the steps, 2 runs (68 atoms): 277 to 284 s each on 16 vCPUs (AMD EPYC, Intel Xeon).", "rev-vdW-DF2 relaxation of a slab in our DFT code (64 atoms): 17 s on 16 vCPUs (AMD EPYC).", "rev-vdW-DF2 single point on a slab in our DFT code, with a search for lower electronic states, 4 runs (64 to 68 atoms): 11 to 520 s each on 16 vCPUs (AMD EPYC, Intel Xeon).", "r²SCAN+rVV10 single point on a slab in our DFT code, with a search for lower electronic states, 2 runs (64 to 68 atoms): 62 to 297 s each on 16 vCPUs (AMD EPYC, Intel Xeon).", "optB88-vdW single point on a slab in our DFT code, with a search for lower electronic states, 2 runs (64 to 68 atoms): 23 to 3,516 s each on 16 vCPUs (AMD EPYC, Intel Xeon).", "RPBE single point on a slab in our DFT code, with a search for lower electronic states, 2 runs (64 to 68 atoms): 15 to 1,411 s each on 16 vCPUs (AMD EPYC, Intel Xeon).", "searches for saddles and their ends with a learned potential, and not DFT (68 atoms): 5 s on one shared H100.", "rev-vdW-DF2 force constants of an adsorbate by finite differences in our DFT code (68 atoms): 416 s on 16 vCPUs (Intel Xeon)."]}